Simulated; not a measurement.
{"formula": "Sr2Pd4Sn3Bi", "space_group": "P-4m2", "property": "optical response and colour of a metal", "method": {"name": "r²SCAN", "program": "dft", "known_error": "In our tests on 21 metals, its reflectance near 633 nm missed the measured one by 4 percentage points in the median, but by 19 to 28 in copper, TiN and AuAl₂, and in an earlier test by 38 in VN."}, "notes": ["The spectrum is that of independent particles, without local fields or spin–orbit coupling. The free electrons' damping isn't calculated, but taken as 0.1 eV. The transitions between bands are smeared by 0.1 eV, and their lifetimes, which would smooth peaks and dips, are left out.", "A reflectance is a flat surface's at normal incidence, and the colour is that of its mirror reflection in daylight. They and ε are means over polarisations. The film is free-standing and has that mean ε, and the sunlight is AM1.5G. The sphere is far smaller than the wavelength, and a value for a range is a mean over photon energy.", "The lowest plasmon is taken as the first energy at which ε₁ rises through zero with an ε₂ under 2, or under 5 if that zero is sharp. The strongest peak of energy loss can lie far higher. Over 8 eV ε₁ often grazes zero, so the plasmon can be many eV wide, and another zero could have counted. Its energy hasn't been tested against measurement."], "values": {"unscreened_plasma_energy_of_free_electrons_eV": 4.55, "least_unscreened_plasma_energy_over_polarisations_eV": 2.85, "polarisation_of_plasmon_and_onset": "across c", "lowest_plasmon_eV": 11.51, "interband_onset_eV": null, "reflectance_percent": {"450 nm": 36, "550 nm": 59, "633 nm": 69, "650 nm": 70}, "permittivity_at_633_nm": {"ε1": -9.3, "ε2": 8.8}, "interband_ε2": {"0.5 eV": 57, "0.75 eV": 50, "1 eV": 42, "1.25 eV": 24, "1.5 eV": 14, "2 eV": 8.1, "3 eV": 6.1, "5 eV": 6.7}, "plasmonic_quality_−ε1/ε2_at_633_nm": 1.1, "colour_CIELAB": {"L*": 81, "a*": 1, "b*": 23, "C*": 23}, "sunlight_absorbed_by_an_opaque_piece_percent": 34, "daylight_through_a_10_nm_film_percent": 48, "width_of_hyperbolic_range_eV": 0.0, "absorption_of_a_small_sphere_in_water_um2_per_um3": {"400 to 700 nm": 34, "700 to 1350 nm": 4.3}, "mean_interband_ε2_from_800_to_2500_nm": 37}, "structure": {"cell": {"a": 4.738, "c": 10.67}, "sites": [["Sr", "2g", 0, 0.5, 0.2417], ["Pd", "1a", 0, 0, 0], ["Pd", "1b", 0.5, 0.5, 0], ["Pd", "2g", 0, 0.5, 0.6367], ["Sn", "1c", 0.5, 0.5, 0.5], ["Sn", "2g", 0, 0.5, 0.8848], ["Bi", "1d", 0, 0, 0.5]], "relaxed_in": "r²SCAN", "starting_structure": "a calculated one from the Alexandria database"}, "ground_state": {"method": "r²SCAN", "program": "dft", "energy_above_hull_meV_per_atom": 26, "magnetic_order": "none"}, "notes_on_the_results": {"notes": ["The free electrons' plasma energy is 4.55 eV (5.2 across c and 2.9 along c). The plasmon is given for light polarised across c, where the crystal conducts best. That polarisation's ε₁ first rises through zero at 2.70 eV, but with an ε₂ of 5.9 that is too damped to count as a plasmon. The lowest zero that is sharp, or has little loss, is the plasmon at 11.51 eV.", "Up to 8 eV, the mean ε₂ of the transitions between bands has a local peak of 7.9 at 4.4 eV. For light polarised across c, the ε₂ of the transitions between bands is already over 1 at 0.3 eV, the lowest energy that is looked at, so no onset is given. A clear window, in which it stays under 1 just above the plasmon, is looked for only where the plasmon lies under 5 eV.", "At 633 nm, depending on the polarisation, it reflects 71% across c and 65% along c, a contrast of 7 points by the unrounded values.", "Between 0.5 and 5 eV, a small sphere of it in water absorbs with its most prominent peak at 2.56 eV, where its cross-section for each volume is 48 μm² per μm³ and ε is −4.0 + 5.4i for the polarisation that absorbs most. By 5 eV that cross-section has risen further, to 69. The sphere's plasmon needs ε₁ near −3.5 and a small ε₂.", "From 0.54 eV to 1.03 eV, ε₁ is negative for one polarisation and positive for another, and that is the widest of several such stretches. But to count as hyperbolic it has to be larger in size than ε₂ in both, and no such range is 0.05 eV wide. Within that stretch it comes nearest at 0.76 eV, where ε is −57 + 58i across c and 21 + 45i along c."]}, "run_times": {"this_property": ["r²SCAN single point with independent-particle optics (10 atoms, 256 k-points, 128-point k-mesh for the optics, 175 bands, k·p interpolation between the k-points): 2.8 min on 4 vCPUs (AMD EPYC)."]}}